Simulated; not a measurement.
{"series": "Capture at the levels of B_Si–C_Si in 4H-SiC", "what_changes": "the charge", "about": "These values are gathered from the members' own records, and the series may have further members that aren't given here. A pair of members is compared in the methods that have both. The methods disagree on it if two put it in opposite orders, each by more than any stated margin, and it's otherwise too close to tell if one is within that margin. Signs are counted likewise. A percentage is null where the mean size is within the margin. Agreement between methods doesn't show that they're right.", "quantities": [{"quantity": "the level above the valence band, in eV", "methods_and_checks": ["DFT, in supercells of 120 to 224 sites, with the screened hybrid HSE06, r²SCAN with 1/ε∞ of exact exchange (DD-r²SCAN), the middle-range hybrid HISS and plain r²SCAN. Each has its own band edges and its own curves, along the line between the two charges' minima. A small v is a vacancy. HSE06's levels passed their lab check, missing 55 measured ones, mostly in Si, Ge and GaN, by 0.13 eV on average (10% of the gap), while HISS's and r²SCAN's failed it. HSE06's differences within a host missed by 0.14 eV, nearly their own mean size, its only three in oxides were about 0.4 eV too shallow, and no gate oxide or silicon nitride was checked."], "members": [{"member": "(+1/0)", "note": "It lies on the quasi-cubic site of Si and the quasi-cubic site of Si. Its own record has further notes. It's outside the gap in r²SCAN.", "HSE06": 0.36, "DD-r²SCAN": 0.36, "HISS": 0.51, "r²SCAN": -0.04}, {"member": "(0/-1)", "note": "It lies on the quasi-cubic site of Si and the quasi-cubic site of Si. Its own record has further notes.", "HSE06": 0.9, "HISS": 1.33, "r²SCAN": 0.58}]}, {"quantity": "the mean of the two charges' relaxation energies, in eV", "methods_and_checks": ["DFT, in supercells of 120 to 224 sites, with the screened hybrid HSE06, r²SCAN with 1/ε∞ of exact exchange (DD-r²SCAN), the middle-range hybrid HISS and plain r²SCAN. Each has its own band edges and its own curves, along the line between the two charges' minima. A small v is a vacancy. These missed their lab check: 20 in HSE06, mostly in GaN, were too large by 0.17 eV on average (53% of their mean), as an offset and not a factor, though changes within a host were good to 28%."], "members": [{"member": "(+1/0)", "note": "It lies on the quasi-cubic site of Si and the quasi-cubic site of Si. Its own record has further notes.", "HSE06": 1.15, "DD-r²SCAN": 0.83, "HISS": 1.33, "r²SCAN": 0.43}, {"member": "(0/-1)", "note": "It lies on the quasi-cubic site of Si and the quasi-cubic site of Si. Its own record has further notes. HSE06's, DD-r²SCAN's, HISS's and r²SCAN's rest on an extended curve.", "HSE06": 1.07, "DD-r²SCAN": 1.11, "HISS": 1.32, "r²SCAN": 0.99}], "agreement": {"margin": 0.03, "all methods": {"on_each_member's_sign": {"agree": 2, "disagree": 0}, "on_each_pair's_order": {"agree": 0}}, "DD-r²SCAN against HSE06": {"on_each_member's_sign": {"agree": 2, "disagree": 0}, "on_each_pair's_order": {"agree": 0}, "mean_difference": -0.14, "mean_absolute_difference_as_percent_of_the_mean_size": 16.2, "mean_absolute_difference_in_changes_between_members_as_percent_of_their_mean_size": 450.0}, "HISS against HSE06": {"on_each_member's_sign": {"agree": 2, "disagree": 0}, "on_each_pair's_order": {"agree": 0, "disagree": 0}, "mean_difference": 0.215, "mean_absolute_difference_as_percent_of_the_mean_size": 19.4, "mean_absolute_difference_in_changes_between_members_as_percent_of_their_mean_size": 87.5}, "r²SCAN against HSE06": {"on_each_member's_sign": {"agree": 2, "disagree": 0}, "on_each_pair's_order": {"agree": 0}, "mean_difference": -0.4, "mean_absolute_difference_as_percent_of_the_mean_size": 36.0, "mean_absolute_difference_in_changes_between_members_as_percent_of_their_mean_size": 800.0}}}, {"quantity": "the classical barrier to capturing an electron, in eV, where the level is in the gap and the curves give one under 2.5", "methods_and_checks": ["DFT, in supercells of 120 to 224 sites, with the screened hybrid HSE06, r²SCAN with 1/ε∞ of exact exchange (DD-r²SCAN), the middle-range hybrid HISS and plain r²SCAN. Each has its own band edges and its own curves, along the line between the two charges' minima. A small v is a vacancy. These missed their lab check: half of 16 in HSE06 were 0.12 to 2.3 eV where the measured activation energy is under 0.09, so a high one doesn't show that the real capture is slow."], "members": [{"member": "(+1/0)", "note": "It lies on the quasi-cubic site of Si and the quasi-cubic site of Si. Its own record has further notes. HSE06's, DD-r²SCAN's and HISS's rest on an extended curve.", "HSE06": 0.08}, {"member": "(0/-1)", "note": "It lies on the quasi-cubic site of Si and the quasi-cubic site of Si. Its own record has further notes."}]}, {"quantity": "the classical barrier to capturing a hole, in eV, where the level is in the gap and the curves give one under 2.5", "methods_and_checks": ["DFT, in supercells of 120 to 224 sites, with the screened hybrid HSE06, r²SCAN with 1/ε∞ of exact exchange (DD-r²SCAN), the middle-range hybrid HISS and plain r²SCAN. Each has its own band edges and its own curves, along the line between the two charges' minima. A small v is a vacancy. These missed their lab check: half of 16 in HSE06 were 0.12 to 2.3 eV where the measured activation energy is under 0.09, so a high one doesn't show that the real capture is slow."], "members": [{"member": "(+1/0)", "note": "It lies on the quasi-cubic site of Si and the quasi-cubic site of Si. Its own record has further notes.", "HSE06": 0.02, "DD-r²SCAN": 0.01, "HISS": 0.01}, {"member": "(0/-1)", "note": "It lies on the quasi-cubic site of Si and the quasi-cubic site of Si. Its own record has further notes. HSE06's, DD-r²SCAN's, HISS's and r²SCAN's rest on an extended curve.", "HSE06": 0.0, "DD-r²SCAN": 0.0, "HISS": 0.0, "r²SCAN": 0.05}], "agreement": {"margin": 0.03, "all methods": {"on_each_member's_sign": {"agree": 0, "disagree": 0, "too_close_to_tell": 2}, "on_each_pair's_order": {"agree": 0, "disagree": 0}}, "DD-r²SCAN against HSE06": {"on_each_member's_sign": {"agree": 0, "disagree": 0, "too_close_to_tell": 2}, "on_each_pair's_order": {"agree": 0, "disagree": 0}, "mean_difference": -0.005, "mean_absolute_difference_as_percent_of_the_mean_size": null, "mean_absolute_difference_in_changes_between_members_as_percent_of_their_mean_size": null}, "HISS against HSE06": {"on_each_member's_sign": {"agree": 0, "disagree": 0, "too_close_to_tell": 2}, "on_each_pair's_order": {"agree": 0, "disagree": 0}, "mean_difference": -0.005, "mean_absolute_difference_as_percent_of_the_mean_size": null, "mean_absolute_difference_in_changes_between_members_as_percent_of_their_mean_size": null}}}]}